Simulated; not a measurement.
{"formula": "TaPd9In2", "space_group": "P4/mmm", "property": "orbital make-up of the electronic states", "method": {"name": "r²SCAN, with Löwdin's projections of the states", "program": "our DFT code", "known_error": "In our tests on 61 crystals, our DFT code and VASP agreed within 0.05 eV on a centre and 1 point on a share nine times in ten, but another choice of orbitals often changes a share by 10 to 60% of itself, and typically moves a centre by 0.1 eV, or by 0.3 for an early metal's d and 0.7 for a metal's p."}, "notes": ["Our DFT code projects the states on free atoms' orbitals, made orthogonal by Löwdin's method, and our own script averages over energy, so counts and shares are approximate.", "A shell's centre is the mean energy of the middle 80% of its filled states, over all its element's atoms, and its marks are the means around their 10% and 90% points. Its count includes its share of the bonds, so a formally empty shell has one too.", "Energies are from the Fermi level, and states are counted down to −12 eV, or −17 for Ta 5d, In 5s and In 5p. A shell may have gaps between its marks, so its centre is a mean and needn't be a level. Weight in a distant band can pull a mark far out, and the centre too.", "Densities of states are of both spins, and are converged to about 5%, except beside narrow peaks and in dips. Those at the Fermi level are averaged over about 0.1 eV, so beside a steep edge they take in its tail.", "The rest of the states lies in shells that aren't named, such as most elements' outer s, or in no orbital, as between the atoms. Most metals' empty p shells aren't projected on, so their neighbours' counts and shares take in part of that weight.", "These states are calculated without spin–orbit coupling, which would split In 5p and Ta 5d."], "values": {"filled_shells": {"Ta 5d": {"electrons_per_atom": 3.6, "centre_eV": -3.4, "lower_mark_eV": -5.4, "upper_mark_eV": -0.7}, "Pd 4d": {"electrons_per_atom": 9.3, "centre_eV": -2.84, "lower_mark_eV": -4.8, "upper_mark_eV": -1.0}, "In 5s": {"electrons_per_atom": 1.2, "centre_eV": -5.75, "lower_mark_eV": -7.8, "upper_mark_eV": -0.7}, "In 5p": {"electrons_per_atom": 1.9, "centre_eV": -3.64, "lower_mark_eV": -5.8, "upper_mark_eV": -1.1}}, "states_at_the_fermi_level_per_eV_per_atom": 0.25, "mean_states_per_eV_per_atom_in_ranges_from_the_fermi_level": {"−1.5 to 0 eV": 1.03, "−0.3 to 0 eV": 0.49, "0 to 0.3 eV": 0.17, "0 to 1.5 eV": 0.38}, "shares_at_the_fermi_level_percent": {"Pd 4d": 51, "Ta 5d": 11, "In 5p": 10, "In 5s": 6, "the rest": 22}, "states_at_the_fermi_level_per_eV_per_atom_of_its_element": {"Ta 5d": 0.33, "Pd 4d": 0.17, "In 5s": 0.094, "In 5p": 0.15}}, "structure": {"cell": {"a": 3.963, "c": 12.008}, "sites": [["Ta", "1a", 0, 0, 0], ["Pd", "1c", 0.5, 0.5, 0], ["Pd", "2e", 0, 0.5, 0.5], ["Pd", "2h", 0.5, 0.5, 0.3286], ["Pd", "4i", 0, 0.5, 0.1572], ["In", "2g", 0, 0, 0.3351]], "relaxed_in": "r²SCAN", "starting_structure": "a calculated one from the Alexandria database"}, "ground_state": {"method": "r²SCAN", "program": "our DFT code", "energy_above_hull_meV_per_atom": 0, "magnetic_order": "none"}, "notes_on_the_results": {"notes": ["Within 1.5 eV of the Fermi level the density of states, per eV and atom and averaged over about 0.1 eV, is highest (1.41) at the lower end of that range. Within 1.5 eV of the Fermi level it is lowest (0.11) at +0.35 eV."]}, "run_times": {"this_property": ["Our DFT code, r²SCAN single point with density of states (12 atoms, 243 k-points, 1,734-point k-mesh for the density of states): 24 s on 16 vCPUs (AMD EPYC)."]}}